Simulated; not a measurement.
{"formula": "Y3IrPtAgIn3", "space_group": "P-6", "property": "Bader charges", "method": {"name": "r²SCAN, with Bader's analysis of the density", "program": "our DFT code", "known_error": "In our tests on over 100 crystals, our DFT code's and VASP's mean charges of an element differed by 0.01 e in the median, and by about 0.3 e at most, in perchlorates, where our DFT code's match a calculation with all the electrons."}, "notes": ["A Bader charge is not an oxidation state: in a salt it's usually smaller, and in an alloy it also counts how the atoms share the space.", "Our own script averages the atoms' charges, and gives any maximum of the density on a bond between two like atoms of a non-metal or metalloid to those atoms.", "Electrons between the atoms, as in an electride, count as an atom's unless the density has a maximum there.", "The values leave out spin–orbit coupling."], "structure": {"cell": {"a": 7.739, "c": 3.801}, "sites": [["Y", "3j", 0.0733, 0.3238, 0], ["Ir", "1b", 0, 0, 0.5], ["Pt", "1d", "1/3", "2/3", 0.5], ["Ag", "1e", "2/3", "1/3", 0], ["In", "3k", 0.3987, 0.3331, 0.5]], "relaxed_in": "r²SCAN", "starting_structure": "a calculated one from the Open Quantum Materials Database"}, "values": {"mean_charges_e": {"Y": 1.71, "Ir": -2.01, "Pt": -1.77, "Ag": -0.91, "In": -0.14}, "mean_basin_volumes_Å3": {"Y": 15.5, "Ir": 28.9, "Pt": 29.3, "Ag": 22.7, "In": 23.3}}, "ground_state": {"method": "r²SCAN", "program": "our DFT code", "energy_above_hull_meV_per_atom": 0, "magnetic_order": "none"}, "run_times": {"this_property": ["Our DFT code, r²SCAN single point with Bader charges (9 atoms, 637 k-points): 40 s on 4 vCPUs (AMD EPYC)."]}}